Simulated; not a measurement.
{"formula": "Be2SnGeP4", "space_group": "I-4", "property": "electronic permittivity and Born charges", "method": {"name": "HSE06 perturbation theory, with the ions held, on the structure from r²SCAN", "program": "dft", "known_error": "In our tests of HSE06 on 19 crystals without moments, the electronic permittivity was typically 2% from the measured one, and at worst 35% too low."}, "notes": ["Those differ slightly, which adds to the error of any difference between the runs, and can by itself fail a check.", "The indices and the reflectance, at normal incidence, hold well below the gap and above the vibrations, and the polarisability is by Clausius and Mossotti's relation. A single permittivity is a mean over directions, and the single index and the reflectance follow from the mean electronic permittivity. The principal indices are listed lowest first, and the birefringence is their spread.", "Tensors have x along a and y in the plane of a and b, and a Born tensor is that of the atom at its site's listed position, with a row for each direction of the field. An element's sites are numbered in the structure's order.", "The structure's stability wasn't tested in HSE06.", "The values leave out spin–orbit coupling.", "The remaining notes are on the crystal's structure and ground state.", "The gap in r²SCAN is typically 20 to 30% too narrow, by our tests."], "caution": "Some of these results are doubtful; see the notes after them.", "values": {"electronic_permittivity": 9.26, "refractive_index": 3.04, "principal_refractive_indices": [3.016, 3.057, 3.057], "birefringence": 0.041, "reflectance_below_the_gap": 0.255, "electronic_polarisability_Å3_per_formula_unit": 26.2, "electronic_permittivity_tensor": [[9.35, 0, 0], [0, 9.35, 0], [0, 0, 9.1]], "born_charges_e": [{"site": "Be1", "mean": 1.04, "tensor": [[0.91, 0.27, 0], [-0.27, 0.91, 0], [0, 0, 1.3]]}, {"site": "Be2", "mean": 1.17, "tensor": [[1.24, -0.33, 0], [0.33, 1.24, 0], [0, 0, 1.04]]}, {"site": "Sn", "mean": 2.39, "tensor": [[2.32, -0.29, 0], [0.29, 2.32, 0], [0, 0, 2.52]]}, {"site": "Ge", "mean": 2.11, "tensor": [[2.07, 0.5, 0], [-0.5, 2.07, 0], [0, 0, 2.18]]}, {"site": "P", "mean": -1.68, "tensor": [[-1.53, 0.03, 0.01], [0.11, -1.74, -0.13], [-0.07, -0.29, -1.76]]}]}, "structure": {"cell": {"a": 5.298, "c": 10.646}, "sites": [["Be", "2a", 0, 0, 0], ["Be", "2c", 0, 0.5, 0.25], ["Sn", "2b", 0, 0, 0.5], ["Ge", "2d", 0, 0.5, 0.75], ["P", "8g", 0.2121, 0.235, 0.1302]], "relaxed_in": "r²SCAN", "starting_structure": "a calculated one from the Open Quantum Materials Database"}, "ground_state": {"method": "r²SCAN", "program": "dft", "energy_above_hull_meV_per_atom": 15, "magnetic_order": "none"}, "notes_on_the_results": {"notes": ["The field's k-mesh was a little too coarse. So HSE06's response is corrected by two thirds of the change that r²SCAN shows from that mesh to a converged one, since HSE06's electronic permittivity changed by about that share in our tests. Uncorrected, the mean electronic permittivity is 8.99.", "Where the gap without exact exchange is narrow or closed, as it is here, HSE06's electronic permittivity can be far off."]}, "run_times": {"this_property": ["HSE06 single point (8 atoms, 4×4×4 k-mesh): 17 s on 16 vCPUs (AMD EPYC).", "HSE06 DFPT permittivity and Born charges with their ground state (8 atoms, 4×4×4 k-mesh): 5.0 min on 16 vCPUs (AMD EPYC).", "r²SCAN DFPT permittivity and Born charges with their ground state (8 atoms, 4×4×4 k-mesh): 51 s on 4 vCPUs (AMD EPYC).", "r²SCAN DFPT permittivity and Born charges with their ground state (8 atoms, 144 k-points, further k-points of its own for the field's response): 13 s on 16 vCPUs (AMD EPYC).", "Together these used 91 vCPU-minutes."]}}